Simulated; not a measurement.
{"formula": "WFe4Al3", "space_group": "P4/mmm", "property": "Bader charges", "method": {"name": "r²SCAN, with Bader's analysis of the density", "program": "our DFT code", "known_error": "In our tests on over 100 crystals, our DFT code's and VASP's mean charges of an element differed by 0.01 e in the median, and by about 0.3 e at most, in perchlorates, where our DFT code's match a calculation with all the electrons."}, "notes": ["Sites are numbered by element in the order of the structure's list, and are given only where an element's atoms differ by 0.05 e or more.", "A Bader charge is not an oxidation state: in a salt it's usually smaller, and in an alloy it also counts how the atoms share the space.", "Our own script averages the atoms' charges, and gives any maximum of the density on a bond between two like atoms of a non-metal or metalloid to those atoms.", "Electrons between the atoms, as in an electride, count as an atom's unless the density has a maximum there.", "The values leave out spin–orbit coupling.", "The remaining notes are on the crystal's structure and ground state.", "r²SCAN puts the magnetic metals Cr, Fe and Co too low in energy beside many of their compounds, so one that has been made can seem unstable, most of all where that element is among its competing phases.", "r²SCAN can give a metal moments that are too large, or that the real one lacks, and can choose the wrong order."], "values": {"mean_charges_e": {"W": 0.14, "Fe": -1.14, "Al": 1.47}, "charges_of_unlike_sites_e": {"Fe1": -0.74, "Fe2": -1.53, "Al1": 1.6, "Al2": 1.4}, "mean_basin_volumes_Å3": {"W": 15.9, "Fe": 16.0, "Al": 7.4}}, "structure": {"cell": {"a": 2.98, "c": 11.498}, "sites": [["W", "1a", 0, 0, 0], ["Fe", "2h", 0.5, 0.5, 0.1318], ["Fe", "2h", 0.5, 0.5, 0.3822], ["Al", "1b", 0, 0, 0.5], ["Al", "2g", 0, 0, 0.2556]], "relaxed_in": "r²SCAN", "starting_structure": "a calculated one from the Alexandria database"}, "ground_state": {"method": "r²SCAN", "program": "our DFT code", "energy_above_hull_meV_per_atom": 91, "magnetic_order": "antiferromagnetic"}, "run_times": {"this_property": ["Our DFT code, r²SCAN single point with Bader charges (16 atoms, 576 k-points, spin-polarised): 47 s on 16 vCPUs (Intel Xeon)."]}}